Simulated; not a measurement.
{"formula": "Ba3Au3P2", "space_group": "Cmcm", "property": "optical response and colour of a metal", "method": {"name": "r²SCAN+rVV10", "program": "dft", "known_error": "In our tests on 21 metals, its reflectance near 633 nm missed the measured one by 4 percentage points in the median, but by 19 to 28 in copper, TiN and AuAl₂, and in an earlier test by 38 in VN."}, "notes": ["The spectrum is that of independent particles, without local fields or spin–orbit coupling. The free electrons' damping isn't calculated, but taken as 0.1 eV. The transitions between bands are smeared by 0.1 eV, and their lifetimes, which would smooth peaks and dips, are left out.", "A reflectance is a flat surface's at normal incidence, and the colour is that of its mirror reflection in daylight. They and ε are means over polarisations. The film is free-standing and has that mean ε, and the sunlight is AM1.5G. The sphere is far smaller than the wavelength, and a value for a range is a mean over photon energy.", "r²SCAN+rVV10 puts the filled d bands of Au too high, so any transitions from them begin too low, in a true metal by some tenths of an eV.", "The lowest plasmon is taken as the first energy at which ε₁ rises through zero with an ε₂ under 2, or under 5 if that zero is sharp. The strongest peak of energy loss can lie far higher. Over 8 eV ε₁ often grazes zero, so the plasmon can be many eV wide, and another zero could have counted. Its energy hasn't been tested against measurement."], "values": {"unscreened_plasma_energy_of_free_electrons_eV": 1.62, "least_unscreened_plasma_energy_over_polarisations_eV": 0.73, "polarisation_of_plasmon_and_onset": "along a", "lowest_plasmon_eV": 10.73, "interband_onset_eV": 0.38, "reflectance_percent": {"450 nm": 39, "550 nm": 44, "633 nm": 42, "650 nm": 41}, "permittivity_at_633_nm": {"ε1": 12, "ε2": 13}, "interband_ε2": {"0.5 eV": 5.6, "0.75 eV": 6.4, "1 eV": 4.7, "1.25 eV": 9.8, "1.5 eV": 8.9, "2 eV": 14, "3 eV": 8.5, "5 eV": 5.6}, "colour_CIELAB": {"L*": 72, "a*": -2, "b*": 5, "C*": 5}, "sunlight_absorbed_by_an_opaque_piece_percent": 61, "daylight_through_a_10_nm_film_percent": 30, "width_of_hyperbolic_range_eV": 0.18, "absorption_of_a_small_sphere_in_water_um2_per_um3": {"400 to 700 nm": 16, "700 to 1350 nm": 3.7}, "mean_interband_ε2_from_800_to_2500_nm": 7.3}, "structure": {"cell": {"a": 4.368, "b": 12.009, "c": 17.313}, "sites": [["Ba", "4c", 0, 0.1099, 0.25], ["Ba", "8f", 0, 0.3646, 0.0891], ["Au", "4c", 0, 0.8329, 0.25], ["Au", "8f", 0, 0.0836, 0.0596], ["P", "8f", 0, 0.356, 0.6043]], "relaxed_in": "r²SCAN+rVV10", "starting_structure": "a calculated one from the Alexandria database"}, "ground_state": {"method": "r²SCAN+rVV10", "program": "dft", "energy_above_hull_meV_per_atom": 68, "magnetic_order": "none"}, "notes_on_the_results": {"notes": ["The free electrons' plasma energy is 1.62 eV (2.6 along a, 0.8 along b and 0.7 along c). The plasmon is given for light polarised along a, where the crystal conducts best. That polarisation's ε₁ first rises through zero at 0.58 eV, but with an ε₂ of 7.0 that is too damped to count as a plasmon. The lowest zero that is sharp, or has little loss, is the plasmon at 10.73 eV.", "Up to 8 eV, the mean ε₂ of the transitions between bands has local peaks of 16 at 2.2 eV and 7.3 at 5.5 eV. For light polarised along a, the ε₂ of the transitions between bands first reaches 1 at 0.38 eV. A clear window, in which it stays under 1 just above the plasmon, is looked for only where the plasmon lies under 5 eV.", "At 633 nm, depending on the polarisation, it reflects 43% along a, 42% along b and 39% along c, a contrast of 4 points.", "The absorption of a small sphere of it in water has no strong, clear peak between 0.5 and 5 eV, but rises to 53 μm² per μm³ by 5 eV. The sphere's plasmon needs ε₁ near −3.5 and a small ε₂.", "From 0.3 eV, the lowest energy that is looked at, to 0.48 eV the crystal is hyperbolic: ε₁ is negative for one polarisation and positive for another, and in both larger in size than ε₂. The loss matters least at 0.32 eV, where ε is −41 + 19i along a, 12 + 4.2i along b and 11 + 5.6i along c. Its upper end is set by the negative ε₁, and just beyond it ε is −7.5 + 7.6i along a."]}, "run_times": {"this_property": ["r²SCAN+rVV10 single point with independent-particle optics (16 atoms, 180 k-points, 252 bands, k·p interpolation between the k-points): 45 s on 16 vCPUs (AMD EPYC)."]}}